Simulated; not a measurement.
{"formula": "Al(IO3)3", "space_group": "P6_3", "property": "electronic permittivity and Born charges", "method": {"name": "HSE06 perturbation theory, with the ions held, on the structure from r²SCAN", "program": "dft", "known_error": "In our tests of HSE06 on 19 crystals without moments, the electronic permittivity was typically 2% from the measured one, and at worst 35% too low."}, "notes": ["The indices and the reflectance, at normal incidence, hold well below the gap and above the vibrations, and the polarisability is by Clausius and Mossotti's relation. A single permittivity is a mean over directions, and the single index and the reflectance follow from the mean electronic permittivity. The principal indices are listed lowest first, and the birefringence is their spread.", "Tensors have x along a and y in the plane of a and b, and a Born tensor is that of the atom at its site's listed position, with a row for each direction of the field. An element's sites are numbered in the structure's order.", "The structure's stability wasn't tested in HSE06.", "The values leave out spin–orbit coupling.", "The remaining notes are on the crystal's structure and ground state.", "The gap in r²SCAN is typically 20 to 30% too narrow, by our tests."], "structure": {"cell": {"a": 9.018, "c": 5.25}, "sites": [["Al", "2b", "1/3", "2/3", 0], ["I", "6c", 0.0226, 0.3355, 0.6416], ["O", "6c", 0.0423, 0.2161, 0.8982], ["O", "6c", 0.132, 0.5498, 0.7941], ["O", "6c", 0.1935, 0.7103, 0.2218]], "relaxed_in": "r²SCAN", "starting_structure": "a calculated one from the Materials Project"}, "values": {"electronic_permittivity": 3.57, "refractive_index": 1.89, "principal_refractive_indices": [1.828, 1.921, 1.921], "birefringence": 0.093, "reflectance_below_the_gap": 0.095, "electronic_polarisability_Å3_per_formula_unit": 20.4, "electronic_permittivity_tensor": [[3.69, 0, 0], [0, 3.69, 0], [0, 0, 3.34]], "born_charges_e": [{"site": "Al", "mean": 3.61, "tensor": [[3.91, -0.8, 0], [0.8, 3.91, 0], [0, 0, 3.0]]}, {"site": "I", "mean": 3.8, "tensor": [[3.75, 0.14, 0.66], [-0.04, 4.11, 0.4], [0.51, 0.62, 3.55]]}, {"site": "O1", "mean": -1.51, "tensor": [[-1.78, 0.13, -1.04], [-0.09, -1.1, 0.53], [-0.47, 0.15, -1.66]]}, {"site": "O2", "mean": -1.81, "tensor": [[-1.4, -0.18, -0.21], [-0.12, -2.48, -1.17], [0.04, -0.69, -1.56]]}, {"site": "O3", "mean": -1.68, "tensor": [[-2.45, -0.05, 0.12], [-0.24, -1.25, -0.29], [0.42, -0.13, -1.33]]}]}, "ground_state": {"method": "r²SCAN", "program": "dft", "energy_above_hull_meV_per_atom": 0, "magnetic_order": "none"}, "notes_on_the_results": {"notes": ["The remaining notes are on the crystal's structure and ground state.", "An estimate puts this formula's other structure higher. It rests on a stored DFT result in the DFT code's r²SCAN+rVV10, shifted by a fit to the scale of the DFT code's r²SCAN. Only the shift depends on a structure that a learned potential relaxed."]}, "run_times": {"this_property": ["HSE06 single point (26 atoms, 12 k-points): 13 s on 16 vCPUs (AMD EPYC).", "HSE06 DFPT permittivity and Born charges with their ground state (26 atoms, 12 k-points, further k-points of its own for the field's response): 2.5 min on 16 vCPUs (Intel Xeon).", "Together these used 43 vCPU-minutes."]}}